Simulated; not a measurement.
{"formula": "BaCu2S3", "space_group": "Immm", "property": "plasma frequency and Fermi velocity", "method": {"name": "r²SCAN", "program": "The DFT code and BoltzTraP2 26.3.1", "known_error": "In our tests on 28 metals, its plasma frequencies missed the measured ones by 13% in the median and were mostly too high, most of all in the magnets Fe and FeSn, at 1.7 and 2.6 times the measured."}, "notes": ["BoltzTraP2 interpolated the bands from 306 irreducible k-points. The sums over the Fermi surface are at 300 K, without spin–orbit coupling. The plasma frequency is Drude's, unscreened. All electrons are taken to have one mean free path λ, which isn't calculated. Correlations that make electrons heavier are left out."], "structure": {"cell": {"a": 4.16, "b": 4.783, "c": 12.2}, "sites": [["Ba", "2a", 0, 0, 0], ["Cu", "4i", 0, 0, 0.3088], ["S", "2c", 0.5, 0.5, 0], ["S", "4j", 0.5, 0, 0.2235]], "relaxed_in": "r²SCAN", "starting_structure": "a calculated one from the Alexandria database"}, "values": {"plasma_frequency_eV": 3.82, "rms_fermi_velocity_1e5_m_per_s": 4.85, "resistivity_times_mean_free_path_1e-16_ohm_m2": 18.1, "lowest_plasma_frequency_eV": 2.04, "highest_plasma_frequency_eV": 5.68, "resistivity_times_mean_free_path_along_best_axis_1e-16_ohm_m2": 9.53, "resistivity_times_mean_free_path_along_worst_axis_1e-16_ohm_m2": 40.1}, "ground_state": {"method": "r²SCAN", "program": "dft", "energy_above_hull_meV_per_atom": 54, "magnetic_order": "none"}, "notes_on_the_results": {"notes": ["The plasma frequency is 5.68 eV along b, 2.70 along a and 2.04 along c, with a root mean square of 3.82. On their own k-mesh, these sums have 0.48 states per eV and atom at the Fermi level.", "The resistivity times λ is 9.53 × 10⁻¹⁶ Ω m² along b, 28.1 along a and 40.1 along c, with a harmonic mean of 18.1.", "The remaining notes are on the crystal's structure and ground state.", "The crystal's relaxation began in space group Pmmn with 12 atoms in the primitive cell, and ended within 0.03 Å of the higher symmetry of space group Immm."]}, "run_times": {"this_property": ["r²SCAN single point with band energies (6 atoms, 432 k-points, bands at 110 k-points): 21 s on 4 vCPUs (AMD EPYC).", "r²SCAN single point with band energies, 2 runs (6 atoms, 432 k-points): 13 s (bands at 306 k-points) and 14 s (bands at 320 k-points) on 16 vCPUs (AMD EPYC).", "BoltzTraP2, band interpolation and Boltzmann transport, 2 runs (6 atoms, 4 bands): 3 s (110 irreducible k-points) and 4 s (306 irreducible k-points) on 4 vCPUs (AMD EPYC).", "Together these used 9.1 vCPU-minutes."]}}